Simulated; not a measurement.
{"material": "amorphous Si₆₁B₂₆Zr₁₃ oxide", "family": "silicate glasses and oxynitrides", "design": {"base": "Si", "second": "Zr", "second_percent": 13, "third": "B", "third_percent": 26, "fourth": null, "fourth_percent": 0, "nitrogen": 0}, "nominal_atomic_percent": {"B": 9.06, "O": 65.16, "Si": 21.25, "Zr": 4.53}, "method": "One cell of this glass, which learned potentials quenched from the melt and DFT then relaxed. One cell's values scatter about the glass's. Springs kept the hot anions from pairing. So fast a quench leaves more disorder than a real glass has, and the composition may really crystallise or unmix. VASP then calculated the cells in r²SCAN+rVV10 at one k-point, without spin. A cell counts as relaxed if no force is over 0.15 eV/Å. A learned potential proposes how the ions follow a strain or a field, and directions in which it slides are pinned. That can leave one cell's modulus a fifth too high. The moduli are Voigt's averages, an upper bound. Neighbours are counted within 1.32 times the cation's usual distance to its three nearest anions, and their means are over the cations. The mean bond length averages each kind of bond's median. The formation energy is from the elements' crystals and molecules, whose runs had their own cutoff and k-meshes, with no correction. The electrons' responses are plain r²SCAN's. The spectrum is of independent electrons on a finer mesh, with the empty bands raised by HSE06's shift. Tauc's line is fitted where α is 30,000 to 200,000 per cm, and no gap is given where it ends well below the cells' lowest transitions. The index is at 633 nm, from ε∞ in a finite field, with that spectrum's dispersion.", "check_against_measurements": {"summary": "Against measurements on dense films and bulk glasses of oxides and oxynitrides, this method's mean error, and its root-mean-square error in a change, were: density 1% low and 5% (45 cases); Young's modulus 18% low and 21% (29 cases); index 1% high and 3% (34 cases); dielectric constant κ 3% low and 37% (76 cases); Tauc gap 13% low and 23% (31 cases, and 1 with no value). Over amorphous materials of all sorts, they were 1% high and 2% for 50 bond lengths, and 1% high and 13% for 53 coordination numbers. No formation energy or thermal conductivity was compared.", "properties": {"density": {"bar": "met", "least_change_taken_as_resolved": "12%"}, "Young's modulus": {"bar": "missed, with an error in a change of 21% (23% among films), against a bar of 11% and 64% for predicting no change", "least_change_taken_as_resolved": "26%"}, "refractive index": {"bar": "missed, with an error in a change of 4.1% among films, against a bar of 3.5% and 19% for predicting no change", "least_change_taken_as_resolved": "7%"}, "dielectric constant κ": {"bar": "missed, with an error in a change of 37% (45% among films), against a bar of 15% and 90% for predicting no change", "least_change_taken_as_resolved": "57%"}, "Tauc gap": {"bar": "missed, with an error in a change of 23%, against a bar of 9% and 39% for predicting no change", "least_change_taken_as_resolved": "26%"}, "mean bond length": {"bar": "missed, with an error in a change of 2.7% among films, against a bar of 2% and 22% for predicting no change", "least_change_taken_as_resolved": "4%"}, "mean coordination number": {"bar": "missed, with an error in a change of 13% (15% among films), against a bar of 10% and 69% for predicting no change", "least_change_taken_as_resolved": "17%"}}}, "atoms_in_the_cell": {"B": 8, "O": 64, "Si": 21, "Zr": 5}, "density_g_per_cm3": 2.585, "youngs_modulus_gpa": 57.985, "mean_coordination": 3.941, "mean_bond_length_angstrom": 1.653, "formation_energy_ev_per_atom": -2.953, "static_dielectric_constant": 5.009, "refractive_index": 1.561, "tauc_gap_ev": 6.251, "bulk_modulus_gpa": 39.909, "shear_modulus_gpa": 23.049, "electronic_dielectric_constant": 2.4, "hse06_gap_between_levels_at_gamma_ev": 6.279, "failures": [], "structure_from_the_learned_potential": {"cubic_cell_side_angstrom": 11.153, "positions_angstrom": {"B": [[6.642, 2.014, 9.029], [1.275, 6.226, 8.312], [7.43, 11.102, 9.747], [8.646, 6.1, 7.204], [3.052, 8.884, 10.396], [10.389, 8.559, 4.397], [1.463, 2.032, 6.029], [9.944, 1.789, 1.787]], "O": [[4.419, 6.201, 7.234], [9.674, 3.342, 4.167], [6.079, 8.074, 0.227], [6.343, 10.112, 4.36], [7.812, 2.328, 6.092], [3.18, 0.236, 8.161], [10.835, 7.115, 1.3], [2.424, 6.171, 2.116], [7.491, 9.721, 6.625], [10.45, 2.658, 0.922], [5.913, 7.905, 3.035], [6.262, 0.154, 1.536], [4.067, 9.635, 3.648], [3.102, 3.832, 3.035], [7.271, 0.832, 8.671], [2.666, 1.408, 5.843], [0.624, 4.553, 3.171], [1.094, 9.96, 7.399], [2.797, 7.745, 11.043], [0.939, 2.744, 5.009], [8.495, 1.726, 1.885], [2.08, 5.184, 8.552], [6.267, 5.886, 1.491], [0.847, 4.616, 11.139], [10.723, 9.73, 3.773], [8.856, 5.226, 1.299], [0.418, 2.308, 9.794], [6.927, 3.708, 0.306], [10.295, 8.91, 9.139], [9.034, 8.338, 4.635], [0.58, 6.769, 9.424], [9.949, 9.278, 6.707], [8.727, 10.354, 2.06], [5.668, 7.969, 8.574], [8.194, 7.684, 1.685], [9.617, 2.803, 8.039], [1.132, 6.824, 7.089], [6.164, 1.466, 4.159], [10.349, 0.295, 8.414], [7.159, 3.968, 2.952], [5.708, 1.997, 10.011], [8.014, 7.173, 6.668], [10.999, 5.133, 5.593], [4.294, 9.471, 10.255], [3.417, 1.257, 2.657], [0.213, 7.661, 4.744], [9.681, 6.341, 8.059], [8.757, 0.449, 4.419], [5.146, 0.635, 6.558], [3.448, 8.777, 7.485], [4.754, 4.489, 10.045], [3.964, 2.776, 7.61], [2.206, 5.872, 4.752], [10.617, 0.901, 2.561], [0.851, 1.977, 7.252], [5.229, 8.109, 5.7], [4.512, 2.951, 1.023], [8.147, 0.384, 10.829], [9.206, 6.961, 10.491], [6.983, 3.174, 8.401], [1.94, 2.474, 0.893], [2.064, 9.513, 9.674], [8.245, 4.833, 6.903], [6.887, 9.887, 9.706]], "Si": [[0.862, 6.41, 5.535], [7.827, 0.284, 1.261], [8.237, 3.279, 7.347], [4.723, 7.789, 7.226], [10.731, 9.936, 7.945], [3.192, 2.65, 1.912], [5.333, 8.824, 4.245], [11.1, 3.918, 4.503], [5.444, 3.332, 10.938], [2.515, 9.923, 8.164], [0.652, 3.031, 0.091], [9.303, 6.757, 0.958], [9.688, 10.877, 3.288], [5.736, 8.797, 9.983], [10.883, 1.848, 8.402], [6.578, 7.456, 1.636], [3.756, 1.269, 7.053], [7.335, 4.681, 1.532], [2.157, 5.121, 3.282], [10.167, 7.303, 9.262], [8.559, 8.624, 6.172]], "Zr": [[5.0, 0.2, 3.09], [7.928, 2.497, 3.948], [3.942, 4.614, 8.276], [6.932, 0.282, 5.836], [1.374, 6.457, 0.498]]}}, "structure_relaxed_by_dft": {"cubic_cell_side_angstrom": 11.147, "positions_angstrom": {"B": [[6.626, 2.025, 9.017], [1.277, 6.225, 8.315], [7.425, 11.101, 9.724], [8.647, 6.092, 7.208], [3.072, 8.86, 10.371], [10.385, 8.544, 4.383], [1.454, 2.029, 6.025], [9.932, 1.802, 1.791]], "O": [[4.425, 6.186, 7.225], [9.66, 3.341, 4.134], [6.109, 8.102, 0.228], [6.35, 10.11, 4.361], [7.805, 2.329, 6.087], [3.181, 0.229, 8.158], [10.842, 7.107, 1.329], [2.445, 6.168, 2.125], [7.483, 9.711, 6.632], [10.439, 2.683, 0.938], [5.919, 7.908, 3.031], [6.24, 0.16, 1.545], [4.063, 9.621, 3.67], [3.101, 3.82, 3.048], [7.262, 0.845, 8.652], [2.653, 1.393, 5.833], [0.626, 4.559, 3.168], [1.098, 9.949, 7.386], [2.839, 7.703, 11.004], [0.917, 2.734, 5.005], [8.473, 1.735, 1.883], [2.085, 5.176, 8.55], [6.269, 5.897, 1.465], [0.842, 4.634, 11.133], [10.708, 9.718, 3.755], [8.852, 5.223, 1.293], [0.407, 2.316, 9.799], [6.916, 3.702, 0.298], [10.29, 8.904, 9.115], [9.029, 8.32, 4.631], [0.589, 6.771, 9.428], [9.941, 9.297, 6.684], [8.708, 10.359, 2.056], [5.677, 7.944, 8.572], [8.204, 7.679, 1.707], [9.604, 2.808, 8.039], [1.123, 6.819, 7.09], [6.161, 1.467, 4.163], [10.35, 0.304, 8.404], [7.14, 3.982, 2.945], [5.692, 1.995, 10.001], [8.024, 7.175, 6.681], [10.985, 5.125, 5.59], [4.307, 9.469, 10.232], [3.385, 1.243, 2.672], [0.217, 7.65, 4.733], [9.674, 6.318, 8.079], [8.749, 0.448, 4.426], [5.136, 0.616, 6.535], [3.459, 8.764, 7.478], [4.716, 4.479, 10.063], [3.967, 2.762, 7.596], [2.207, 5.854, 4.767], [10.598, 0.908, 2.564], [0.859, 1.997, 7.259], [5.254, 8.099, 5.704], [4.518, 2.925, 1.048], [8.122, 0.39, 10.82], [9.214, 6.977, 10.503], [6.968, 3.19, 8.393], [1.938, 2.49, 0.89], [2.069, 9.482, 9.659], [8.248, 4.83, 6.88], [6.896, 9.882, 9.658]], "Si": [[0.857, 6.404, 5.538], [7.803, 0.294, 1.26], [8.229, 3.284, 7.34], [4.736, 7.776, 7.224], [10.728, 9.938, 7.929], [3.181, 2.639, 1.923], [5.344, 8.815, 4.25], [11.085, 3.913, 4.491], [5.426, 3.318, 10.944], [2.517, 9.907, 8.152], [0.643, 3.046, 0.097], [9.31, 6.755, 0.974], [9.673, 10.873, 3.287], [5.752, 8.796, 9.967], [10.878, 1.859, 8.399], [6.587, 7.465, 1.635], [3.749, 1.254, 7.039], [7.329, 4.684, 1.517], [2.165, 5.116, 3.29], [10.168, 7.3, 9.264], [8.555, 8.621, 6.165]], "Zr": [[4.975, 0.202, 3.11], [7.901, 2.509, 3.939], [3.944, 4.6, 8.271], [6.941, 0.281, 5.844], [1.39, 6.468, 0.511]]}}, "run_times": ["melt and quench on the learned potential PET-MAD-S 1.6 (with VASP's single points, to correct its pressure), 6 runs (98 to 103 atoms): 5,647 to 9,747 s each on 4 vCPUs (AMD EPYC).", "r²SCAN+rVV10 relaxation in VASP, 6 runs (98 to 103 atoms): 274 to 581 s each on 16 vCPUs (AMD EPYC, Intel Xeon).", "r²SCAN response to a field in VASP, 4 runs (98 to 103 atoms): 1,248 to 1,847 s each on 16 vCPUs (AMD EPYC, Intel Xeon).", "r²SCAN response to a field in VASP (again, by damped steps, as the Born charges had missed their sum rule) (103 atoms): 1,932 s on 16 vCPUs (AMD EPYC).", "r²SCAN+rVV10 force constants in VASP, 4 runs (98 to 103 atoms): 442 to 914 s each on 16 vCPUs (AMD EPYC, Intel Xeon).", "r²SCAN+rVV10 elastic constants in VASP, 6 runs (98 to 103 atoms): 762 to 1,129 s each on 16 vCPUs (AMD EPYC, Intel Xeon).", "HSE06 levels in VASP, 4 runs (98 to 103 atoms): 170 to 363 s each on 16 vCPUs (AMD EPYC, Intel Xeon).", "r²SCAN optical spectrum in VASP, 4 runs (98 to 103 atoms): 563 to 616 s each on 16 vCPUs (AMD EPYC, Intel Xeon)."]}